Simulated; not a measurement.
{"material": "amorphous La₀.₆Mg₀.₄O₁.₃ on GaN", "family": "amorphous insulators on GaN and silicon carbide", "design": {"channel": "GaN", "host": "La", "guest": "Mg", "share": 0.4, "nitrogen": 0}, "what": "one cell of amorphous La₀.₆Mg₀.₄O₁.₃", "formula": "La26Mg17O56", "method": "Quenched from the melt with the learned potential PET-MAD, which also gave the vibrations, and relaxed with its cell in r²SCAN (our DFT code). The gap with vibrations is from one snapshot, so its difference from the gap at rest is noisy. A gap is at Γ. It passes over one filled level for every 20 anions, and up to as many empty ones that are spread over fewer than ten atoms. The optical permittivity is from r²SCAN in VASP.", "check_against_measurements": {"summary": "Barriers for holes were compared with 18 photoemission values from three groups, mostly of simple oxides on GaN. A change of insulator within one group's values was 0.63 eV off, against 1.03 eV for predicting no change, but among the metal oxides alone it was hardly better than predicting no change. Barriers for electrons failed the same check (1.6 eV off, no better than no change), and oxynitrides, the interface's own dipole and the other properties are unchecked.", "properties": {"barrier for holes": {"bar": "missed, with an error in a change of 0.63 eV, where 0.5 was allowed and predicting no change gives 1.03", "least_change_taken_as_resolved": "0.65 eV"}}, "failed": {"barrier for electrons": "an error in a change of 1.63 eV, against a bar of 0.50 and 1.60 for predicting no change"}}, "known_limit": "Against 12 measured cases on GaN and SiC, ten of this method's conduction edges were within about 0.8 eV, as often high as low. MgO's was about 3 eV too low, and that of an oxide of Al and Ti 1.5 eV too high. So a change in the barrier for electrons between insulators was no better than predicting none.", "caveats": ["By our own rule, a cell is partly crystallised if its cations' strongest Bragg peak is over half a perfect crystal's. Glassy ones have 0.15 to 0.4 of it, and some lie between.", "The hybrid's gaps of these glasses can miss those of real films by about 2 eV either way. Silica's is 9.9 eV against a measured 8.9 (Afanas'ev and Stesmans, 2000), and MgO's barriers on GaN are 2.3 eV for holes and 0.1 for electrons, against a measured 1.2 and 2.8 (Supardan and colleagues, 2019)."], "quench_ps": 13.8, "partly_crystallised": false, "density_g_cm3": 5.157, "optical_permittivity_zz": 3.754, "gap_ev": {"r2scan": 3.721, "hse06": 4.698, "dielectric_dependent_pbe0": 5.572, "dielectric_dependent_pbe0_with_vibrations": 5.282}, "cations": {"La": {"anions_around": 6.346, "median_bond_angstrom": 2.461}, "Mg": {"anions_around": 4.235, "median_bond_angstrom": 1.983}}, "largest_force_left_ev_angstrom": 0.019, "structure_from_learned_potential": {"lattice_angstrom": [[11.636, 0.0, 0.0], [0.0, 11.636, 0.0], [0.0, 0.0, 11.636]], "sites_fractional": [["La", 0.0064, 0.4569, 0.5781], ["La", 0.0672, 0.4833, 0.2311], ["La", 0.3744, 0.9512, 0.6009], ["Mg", 0.8794, 0.6758, 0.8017], ["Mg", 0.5064, 0.3054, 0.2661], ["O", 0.7123, 0.954, 0.3186], ["O", 0.229, 0.2752, 0.873], ["La", 0.3498, 0.4259, 0.7818], ["O", 0.6809, 0.8154, 0.5309], ["O", 0.3901, 0.9118, 0.4034], ["O", 0.7371, 0.0474, 0.6017], ["O", 0.1612, 0.4847, 0.7284], ["O", 0.0817, 0.2646, 0.6108], ["La", 0.6886, 0.6409, 0.0403], ["O", 0.1815, 0.0723, 0.3599], ["O", 0.3538, 0.6763, 0.4995], ["O", 0.2619, 0.1013, 0.0614], ["O", 0.5126, 0.9277, 0.1728], ["Mg", 0.5356, 0.3967, 0.0126], ["O", 0.8869, 0.1123, 0.4158], ["Mg", 0.4961, 0.337, 0.5549], ["O", 0.5738, 0.3667, 0.4072], ["La", 0.5272, 0.6488, 0.6254], ["O", 0.3735, 0.6262, 0.7632], ["La", 0.0423, 0.8945, 0.7724], ["O", 0.8917, 0.7939, 0.6794], ["La", 0.2102, 0.6673, 0.65], ["La", 0.078, 0.1598, 0.9718], ["O", 0.0944, 0.3475, 0.0806], ["O", 0.6897, 0.4436, 0.9691], ["Mg", 0.4134, 0.8182, 0.1002], ["O", 0.2059, 0.8667, 0.6489], ["O", 0.3827, 0.4663, 0.9759], ["Mg", 0.6341, 0.0382, 0.1883], ["O", 0.9446, 0.1287, 0.1214], ["Mg", 0.795, 0.9442, 0.4759], ["La", 0.8956, 0.1724, 0.7001], ["Mg", 0.404, 0.5742, 0.1107], ["O", 0.2569, 0.8747, 0.1787], ["O", 0.3412, 0.2702, 0.2803], ["La", 0.5578, 0.8038, 0.3475], ["O", 0.7113, 0.6477, 0.721], ["O", 0.8128, 0.7615, 0.9441], ["Mg", 0.215, 0.9364, 0.0345], ["La", 0.8423, 0.9788, 0.0083], ["La", 0.2137, 0.2492, 0.4528], ["La", 0.0458, 0.4631, 0.8946], ["O", 0.3206, 0.1144, 0.6974], ["La", 0.6796, 0.1762, 0.4294], ["O", 0.5314, 0.1757, 0.5593], ["O", 0.4883, 0.2426, 0.968], ["La", 0.7008, 0.8844, 0.7352], ["O", 0.9099, 0.8757, 0.1594], ["O", 0.4085, 0.6952, 0.239], ["O", 0.0462, 0.6925, 0.8626], ["O", 0.1107, 0.6193, 0.4853], ["O", 0.7114, 0.2352, 0.7829], ["La", 0.8375, 0.3035, 0.0832], ["La", 0.3587, 0.053, 0.2544], ["Mg", 0.7979, 0.7018, 0.5751], ["O", 0.4955, 0.6947, 0.0086], ["O", 0.5161, 0.448, 0.1744], ["O", 0.0594, 0.9354, 0.9766], ["O", 0.8231, 0.3424, 0.2776], ["O", 0.9334, 0.2897, 0.8944], ["La", 0.0066, 0.733, 0.0584], ["Mg", 0.9145, 0.2774, 0.4061], ["La", 0.2444, 0.762, 0.3386], ["Mg", 0.6185, 0.1333, 0.6891], ["O", 0.3405, 0.3915, 0.5282], ["O", 0.836, 0.3268, 0.553], ["O", 0.0679, 0.0932, 0.7812], ["Mg", 0.9855, 0.6968, 0.4094], ["O", 0.7113, 0.126, 0.0594], ["O", 0.938, 0.5392, 0.0672], ["O", 0.7177, 0.6885, 0.2336], ["O", 0.9186, 0.8495, 0.406], ["O", 0.2635, 0.507, 0.2037], ["La", 0.2918, 0.3232, 0.0872], ["La", 0.0016, 0.0173, 0.2904], ["La", 0.386, 0.085, 0.887], ["Mg", 0.4219, 0.7578, 0.8615], ["O", 0.8638, 0.5931, 0.4669], ["O", 0.8552, 0.9982, 0.8155], ["O", 0.345, 0.8832, 0.9456], ["O", 0.5737, 0.0441, 0.8231], ["O", 0.9095, 0.5117, 0.7548], ["O", 0.0593, 0.3584, 0.3888], ["La", 0.3965, 0.5132, 0.3743], ["La", 0.7246, 0.4319, 0.7622], ["O", 0.0619, 0.6867, 0.2557], ["La", 0.7197, 0.5079, 0.3541], ["Mg", 0.8126, 0.8201, 0.2762], ["Mg", 0.1808, 0.1986, 0.7265], ["Mg", 0.6341, 0.1704, 0.9192], ["O", 0.5563, 0.1515, 0.2751], ["O", 0.5696, 0.6084, 0.4285], ["O", 0.493, 0.831, 0.7194], ["O", 0.5372, 0.4409, 0.6823]]}, "structure_after_r2scan": {"lattice_angstrom": [[11.908, -0.143, -0.037], [-0.143, 11.671, 0.027], [-0.037, 0.027, 11.402]], "sites_fractional": [["La", 0.0059, 0.4588, 0.5767], ["La", 0.0721, 0.4856, 0.2287], ["La", 0.3792, 0.9592, 0.6064], ["Mg", 0.8783, 0.674, 0.7977], ["Mg", 0.5072, 0.303, 0.2666], ["O", 0.7118, 0.9539, 0.3158], ["O", 0.2315, 0.2766, 0.8738], ["La", 0.3458, 0.4272, 0.775], ["O", 0.6837, 0.8164, 0.5294], ["O", 0.3931, 0.9111, 0.4094], ["O", 0.7379, 0.0481, 0.6037], ["O", 0.1587, 0.4896, 0.7273], ["O", 0.079, 0.2681, 0.6115], ["La", 0.681, 0.6438, 0.0305], ["O", 0.1817, 0.072, 0.3612], ["O", 0.3543, 0.6665, 0.4983], ["O", 0.2627, 0.1004, 0.0612], ["O", 0.5096, 0.9306, 0.1731], ["Mg", 0.5368, 0.3969, 0.0112], ["O", 0.8889, 0.1096, 0.4209], ["Mg", 0.4926, 0.3269, 0.558], ["O", 0.5739, 0.3656, 0.411], ["La", 0.5286, 0.6461, 0.6277], ["O", 0.3729, 0.6268, 0.7638], ["La", 0.0415, 0.8952, 0.7699], ["O", 0.8901, 0.7958, 0.6764], ["La", 0.2141, 0.6717, 0.6515], ["La", 0.08, 0.1594, 0.9767], ["O", 0.1027, 0.35, 0.0804], ["O", 0.6889, 0.4452, 0.9685], ["Mg", 0.4129, 0.8201, 0.0985], ["O", 0.2121, 0.8708, 0.6577], ["O", 0.3887, 0.4654, 0.9734], ["Mg", 0.6312, 0.0396, 0.1889], ["O", 0.9442, 0.1301, 0.1248], ["Mg", 0.7957, 0.9482, 0.4754], ["La", 0.8958, 0.1731, 0.7027], ["Mg", 0.4084, 0.5759, 0.1082], ["O", 0.2621, 0.873, 0.1786], ["O", 0.3447, 0.2695, 0.2833], ["La", 0.5564, 0.8055, 0.3477], ["O", 0.7124, 0.6442, 0.7186], ["O", 0.809, 0.7642, 0.9393], ["Mg", 0.2169, 0.9351, 0.033], ["La", 0.8418, 0.9819, 0.0109], ["La", 0.2084, 0.2503, 0.4517], ["La", 0.0438, 0.4643, 0.8953], ["O", 0.3175, 0.1268, 0.6902], ["La", 0.6809, 0.1795, 0.4302], ["O", 0.5343, 0.1683, 0.5612], ["O", 0.4894, 0.2399, 0.9766], ["La", 0.7044, 0.8806, 0.7341], ["O", 0.9079, 0.8761, 0.1615], ["O", 0.4123, 0.6959, 0.2369], ["O", 0.0418, 0.6944, 0.8612], ["O", 0.1053, 0.6235, 0.4883], ["O", 0.7127, 0.2334, 0.7895], ["La", 0.8356, 0.2986, 0.0817], ["La", 0.3594, 0.0513, 0.2575], ["Mg", 0.798, 0.7034, 0.5675], ["O", 0.4945, 0.6994, 0.005], ["O", 0.5169, 0.4494, 0.1765], ["O", 0.0619, 0.9338, 0.9792], ["O", 0.8109, 0.3352, 0.2803], ["O", 0.9371, 0.2845, 0.897], ["La", 0.9995, 0.7359, 0.0581], ["Mg", 0.9118, 0.2761, 0.4058], ["La", 0.2492, 0.7539, 0.3358], ["Mg", 0.6233, 0.1297, 0.6922], ["O", 0.341, 0.3837, 0.5328], ["O", 0.8337, 0.325, 0.5556], ["O", 0.0679, 0.0933, 0.7826], ["Mg", 0.9848, 0.6996, 0.4067], ["O", 0.7128, 0.1254, 0.0616], ["O", 0.9458, 0.535, 0.0677], ["O", 0.7146, 0.6887, 0.2261], ["O", 0.9137, 0.8486, 0.4077], ["O", 0.2672, 0.5103, 0.2067], ["La", 0.2948, 0.3261, 0.0874], ["La", 0.0018, 0.0148, 0.2969], ["La", 0.3836, 0.0903, 0.8863], ["Mg", 0.4223, 0.7629, 0.8585], ["O", 0.8615, 0.593, 0.4589], ["O", 0.8566, 0.9993, 0.8161], ["O", 0.3443, 0.8862, 0.9412], ["O", 0.5656, 0.0439, 0.825], ["O", 0.9075, 0.51, 0.7534], ["O", 0.0546, 0.358, 0.3853], ["La", 0.4022, 0.5082, 0.3744], ["La", 0.7242, 0.428, 0.7545], ["O", 0.0654, 0.6899, 0.2532], ["La", 0.7154, 0.5074, 0.3471], ["Mg", 0.8068, 0.8203, 0.2766], ["Mg", 0.1782, 0.2004, 0.7263], ["Mg", 0.629, 0.1683, 0.9241], ["O", 0.5558, 0.1507, 0.2772], ["O", 0.5727, 0.6085, 0.4284], ["O", 0.4995, 0.8283, 0.7163], ["O", 0.5351, 0.4364, 0.6854]]}, "run_times": ["r²SCAN and HSE06 on the channel's crystal in our DFT code (4 atoms): 11 s on 16 vCPUs (Intel Xeon).", "melt, quench and vibrations of the glass with PET-MAD, 6 runs (99 atoms): 1,630 to 2,164 s each on 4 vCPUs (AMD EPYC).", "r²SCAN relaxation of the glass in our DFT code, 6 runs (99 atoms): 138 to 864 s each on 16 vCPUs (AMD EPYC, Intel Xeon).", "levels of the glass in our DFT code, once with HSE06 and twice with dielectric-dependent PBE0, 6 runs (99 atoms): 284 to 482 s each on 16 vCPUs (AMD EPYC, Intel Xeon).", "melt and quench of the insulator on the channel with PET-MAD, 10 runs (285 atoms): 633 to 2,396 s each on 16 vCPUs (AMD EPYC, Intel Xeon).", "r²SCAN relaxation of the stack in our DFT code, 10 runs (375 atoms): 370 to 866 s each on 16 vCPUs (AMD EPYC, Intel Xeon)."]}